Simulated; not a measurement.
{"formula": "La3GeS2", "space_group": "P-3m1", "property": "relaxed structure and formation energy", "method": {"name": "r²SCAN+rVV10", "program": "dft"}, "notes": ["A learned potential took the relaxation's first steps, and DFT finished it. No distortion of lower symmetry was looked for, except any that an order of spins or orbitals brings, so the crystal may be unstable against one.", "The hull is built from a list of measured and predicted phases of these elements, in the same method. Most of those were relaxed by a learned potential and then loosely by DFT, which in a few left the potential's cell as it was.", "The states at the Fermi level are averaged over about 0.1 eV.", "A label such as La1 counts that element's sites, in the structure's order.", "The formation energy is relative to double hcp La, diamond Ge and orthorhombic S₈."], "structure": {"cell": {"a": 4.283, "c": 10.299}, "sites": [["La", "1a", 0, 0, 0], ["La", "2d", "1/3", "2/3", 0.3332], ["Ge", "1b", 0, 0, 0.5], ["S", "2d", "1/3", "2/3", 0.8427]], "relaxed_in": "r²SCAN+rVV10", "before_relaxation": {"source": "a guess, made by putting other elements into another crystal's structure, and relaxing or resizing it with learned potentials", "space_group": "P-3m1", "cell": {"a": 4.284, "c": 10.384}, "sites": [["La", "1a", 0, 0, 0], ["La", "2d", "1/3", "2/3", 0.3334], ["Ge", "1b", 0, 0, 0.5], ["S", "2d", "1/3", "2/3", 0.8465]]}}, "values": {"formation_energy_eV_per_atom": -1.962, "energy_above_hull_meV_per_atom": 57, "cohesive_energy_eV_per_atom": 5.78, "band_gap_eV": 0.0, "states_at_fermi_level_per_eV_per_atom": 0.4, "unenhanced_sommerfeld_coefficient_mJ_per_K2_per_mol_of_atoms": 0.94, "density_g_per_cm3": 5.62, "volume_Å3_per_atom": 27.28, "magnetic_order": "none", "dimensions_of_bonding": 3, "is_polar": false, "nearest_neighbours_Å": {"La–S": 2.96, "La–Ge": 3.01}, "neighbours": {"La1": "6 S at 2.96 Å [LaS₆ octahedron]", "La2": "3 Ge at 3.01 Å and 3 S at 3.07 Å", "Ge": "6 La at 3.01 Å [octahedron]", "S": "6 La (3 at 2.96 and 3 at 3.07 Å) [SLa₆ octahedron]"}, "lowest_mixture_of_other_formulas": [{"formula": "La4GeS3", "space_group": "I4/mmm", "share_of_atoms": 0.667, "formation_energy_eV_per_atom": -2.141, "structure_is_by_analogy": true}, {"formula": "La2GeS", "space_group": "I4_1/amd", "share_of_atoms": 0.333, "formation_energy_eV_per_atom": -1.758, "structure_is_from": "Alexandria"}], "energy_above_that_mixture_meV_per_atom": 51}, "notes_on_the_results": {"notes": ["Through its 6 S, La1 shares edges with 12 La, and corners with 6 La (La–S–La 177°). Through its 3 S, La2 shares edges with 3 La, and corners with 9 La (La–S–La 89 to 177°). That count leaves out Ge.", "The crystal lies 57 meV per atom above another structure of this formula, one built by analogy with a form of Ce₃GeS₂, in space group Immm. That structure has a formation energy of −2.019 eV per atom and 27.2 Å³ per atom, and is listed with 6 atoms in its primitive cell. On its own mesh of k-points, that structure's gap is zero in r²SCAN+rVV10.", "The relaxed crystal is itself among the listed phases, one built by analogy with a form of Y₃GeS₂.", "No lower state came from starting with parallel or opposed spins."], "on_the_method": {"known_error": "On compounds with a large volume per atom in our tests, it missed measured formation enthalpies by 0.06 eV per atom and volumes by 1.7% on average. Its competing phases and elements may have used any of our builds. Put on one zero, their energies agreed within 0.13 meV per atom in nine of ten, but about one magnetic run in fifty ended in another state."}}, "run_times": {"relaxation_and_ground_state": ["The learned potential PET-MAD, first guess at the structure, which DFT may not use (6 atoms): 13 s on 4 vCPUs (Intel Xeon).", "r²SCAN+rVV10 single point, 7 runs (6 atoms): from 11 s (243 k-points, spin-polarised, light settings) to 32 s (576 k-points) on 4 vCPUs (Intel Xeon), summing to 2.2 min.", "r²SCAN+rVV10 single point, 3 runs (12 atoms, 128 k-points, spin-polarised, light settings): 8 to 15 s each on 16 vCPUs (Intel Xeon), summing to 31 s.", "r²SCAN+rVV10 relaxation (6 atoms, 243 k-points, 5 steps): 10 s on 16 vCPUs (Intel Xeon).", "r²SCAN+rVV10 single point with band energies (6 atoms, 243 k-points, bands at 191 k-points): 5 s on 16 vCPUs (Intel Xeon).", "Together these used 22 vCPU-minutes."]}}